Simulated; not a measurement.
{"formula": "RbKMnCl6", "space_group": "P312", "property": "effective masses", "method": {"name": "r²SCAN+U+rVV10 without spin–orbit coupling or phonons, as the bare bands' conductivity masses, averaged over each edge's carriers at 300 K", "program": "The DFT code and BoltzTraP2 26.3.1"}, "notes": ["A carrier's mass is the harmonic mean over directions.", "The distance to the next band is the least at one k-point, among the states within 0.1 eV of the edge.", "A density-of-states mass is that of one band with both spins which would hold as many carriers.", "The moments are held in their order, which a real crystal may have lost at 300 K. Another order, even of nearly the same energy, can halve or double a heavy mass.", "These masses can depend strongly on the U, and with the same U two codes differed by a quarter in one of our tests. Real carriers in such a crystal may hop as small polarons, which are left out.", "Coordinates of k are in the reciprocal axes of the conventional cell.", "The remaining notes are on the crystal's structure and ground state.", "In our tests on five chlorides and bromides, the gap in r²SCAN with a U was up to 1.5 eV too narrow.", "r²SCAN+U+rVV10 can choose the wrong magnetic order, or give one to a crystal that really has none."], "caution": "Some of these results are doubtful; see the notes after them.", "structure": {"cell": {"a": 7.269, "c": 6.187}, "sites": [["Rb", "1a", 0, 0, 0], ["K", "1d", "1/3", "2/3", 0.5], ["Mn", "1f", "2/3", "1/3", 0.5], ["Cl", "6l", 0.4107, 0.0766, 0.7161]], "relaxed_in": "r²SCAN+U+rVV10 (U = 1.7 eV on Mn)", "starting_structure": "a calculated one from the Alexandria database"}, "values": {"electron_mass_mₑ": 8.9, "electron_masses_by_direction_mₑ": {"in the ab plane": 13, "along c": 5.6}, "electron_density_of_states_mass_mₑ": 8.4, "effective_density_of_conduction_states_at_300_K_per_cm3": 6.1e+20, "conduction_bottom_at": "L", "distance_to_the_next_conduction_band_of_its_spin_eV": 0.0, "distance_to_the_conduction_bottom_of_the_other_spin_eV": 1.75, "hole_mass_mₑ": 27, "hole_masses_by_direction_mₑ": {"in the ab plane": 46, "along c": 14}, "hole_density_of_states_mass_mₑ": 23, "effective_density_of_valence_states_at_300_K_per_cm3": 2.7e+21, "valence_top_at": "near k = (0.51, −0.02, 0.25)", "distance_to_the_next_valence_band_of_its_spin_eV": 0.0, "distance_to_the_valence_top_of_the_other_spin_eV": 0.01}, "ground_state": {"method": "r²SCAN+U+rVV10", "program": "dft", "energy_above_hull_meV_per_atom": 128, "magnetic_order": "ferromagnetic", "kind_of_order_is_decided_in_this_method": false}, "notes_on_the_results": {"notes": ["The gap of these bands, 1.38 eV, is well under HSE06's, 2.33, but HSE06 can overstate the gaps of such compounds, so either may be the nearer.", "The remaining notes are on the crystal's structure and ground state.", "The magnetic order is undecided, since the lowest states are too close to rank with confidence.", "The gap depends on the order: in r²SCAN+U+rVV10 and on the same k-points, another state, with opposed spins and no net moment, has a gap that is 0.06 eV wider."], "on_the_method": {"known_error": "We have no test on magnets or on bands as narrow as its electrons' and holes', whose masses depend strongly on the functional and the U, and whose real carriers often hop as small polarons."}}, "run_times": {"this_property": ["r²SCAN+U+rVV10 single point with band energies, 5 runs (9 atoms, 150 k-points, spin-polarised): from 14 s (bands at 5 k-points) to 44 s (bands at 320 k-points) on 16 vCPUs (Intel Xeon), summing to 2.5 min.", "r²SCAN+U+rVV10 single point with band energies (9 atoms, 150 k-points, bands at 1 k-point, spin-polarised): 25 s on 4 vCPUs (Intel Xeon).", "BoltzTraP2, band interpolation and Boltzmann transport (9 atoms, 14 bands, 207 irreducible k-points): 6 s on 4 vCPUs (AMD EPYC).", "Together these used 42 vCPU-minutes."]}}